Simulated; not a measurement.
{"formula": "LaAlO3", "space_group": "Pm-3m", "property": "relaxed structure and formation energy", "method": {"name": "r²SCAN", "program": "dft", "known_error": "On oxides and halides in our tests, it missed measured formation enthalpies by 0.07 eV per atom and volumes by 1% on average. Its competing phases and elements may have used one too. Put on one zero, their energies agreed within 0.13 meV per atom in nine of ten, but about one magnetic run in fifty ended in another state."}, "notes": ["A learned potential took the relaxation's first steps, and DFT finished it. No distortion of lower symmetry was looked for, except any that an order of spins or orbitals brings, so the crystal may be unstable against one.", "The hull is built from a list of measured and predicted phases of these elements, in the same method. Most of those were relaxed by a learned potential and then loosely by DFT, which in a few left the potential's cell as it was.", "The formation energy is relative to double hcp La, fcc Al and O₂ molecules.", "The gap in r²SCAN is typically 20 to 30% too narrow, by our tests."], "structure": {"cell": {"a": 3.787}, "sites": [["La", "1a", 0, 0, 0], ["Al", "1b", 0.5, 0.5, 0.5], ["O", "3c", 0, 0.5, 0.5]], "relaxed_in": "r²SCAN", "before_relaxation": {"source": "a calculated one from the Materials Project", "space_group": "Pm-3m", "cell": {"a": 3.783}, "sites": [["La", "1a", 0, 0, 0], ["Al", "1b", 0.5, 0.5, 0.5], ["O", "3c", 0, 0.5, 0.5]]}}, "values": {"formation_energy_eV_per_atom": -3.614, "energy_above_hull_meV_per_atom": 0, "cohesive_energy_eV_per_atom": 6.82, "band_gap_eV": 4.02, "gap_is_direct": false, "least_direct_gap_eV": 4.14, "density_g_per_cm3": 6.54, "volume_Å3_per_atom": 10.86, "magnetic_order": "none", "dimensions_of_bonding": 3, "is_polar": false, "nearest_neighbours_Å": {"Al–O": 1.89, "La–O": 2.68}, "neighbours": {"La": "12 O at 2.68 Å [LaO₁₂ cuboctahedron]", "Al": "6 O at 1.89 Å [AlO₆ octahedron]", "O": "2 Al at 1.89 Å (180° apart) and 4 La at 2.68 Å"}, "shortest_distances_of_other_pairs_Å": {"La–Al": 3.28, "La–La": 3.79, "Al–Al": 3.79}, "lowest_mixture_of_other_formulas": [{"formula": "La4Al2O9", "space_group": "P2_1/c", "share_of_atoms": 0.75, "formation_energy_eV_per_atom": -3.627, "structure_is_from": "the Materials Project"}, {"formula": "Al2O3", "space_group": "R-3c", "share_of_atoms": 0.25, "formation_energy_eV_per_atom": -3.308, "structure_is_from": "the Materials Project"}], "energy_above_that_mixture_meV_per_atom": -67}, "measured": ["Measured at an unlisted temperature, in space group R-3c: a = 5.360 Å and c = 13.086 Å (Journal of Physics: Condensed Matter 12, 349, 2000; COD 1521190). The relaxed volume is 0.1% larger. The relaxed crystal is more symmetric than the measured one: its cell's shape differs by strains of up to 0.2%, and its atoms are displaced by up to 0.15 Å. The measured crystal has twice as many atoms in its primitive cell.", "The measured melting point is 2407 K, by thermal analysis (Ushakov and Navrotsky, Journal of the American Ceramic Society, 2014).", "The measured heat of fusion is 24.8 ± 2 kJ per mole of atoms, at 2,407 K, by thermal analysis (Ushakov and Navrotsky, Journal of the American Ceramic Society, 2014).", "The measured band gap is 5.6 eV, an indirect gap, at room temperature, from Tauc plots, on a single crystal, for the crystal whose published structure has space group R-3c (Nepomniashchaia et al., Optical Materials Express, 2022).", "The measured bulk modulus is 190 GPa, for the crystal whose published structure has space group R-3c (quoted by Tsujimoto et al., Scientific Reports, 2016).", "The measured pressure of the first change of structure is 14.8 GPa, to the cubic perovskite, by x-ray diffraction, on a single crystal, for the crystal whose published structure has space group R-3c (Guennou et al., arXiv:1105.1276, 2011).", "The measured thermal conductivity of the lattice is 11.5 W/(m K), near room temperature, by the heated-bar method, on a single crystal, for the crystal whose published structure has space group R-3c (Stanimirovic et al., Journal of Materials Research, 2001).", "The measured static permittivity is 24, at room temperature, from the impedance's dependence on length, on a single crystal, for the crystal whose published structure has space group R-3c (Cohn et al., arXiv:cond-mat/0411085, 2004).", "The measured refractive index is 2, for light of 1,240 nm, by spectroscopic ellipsometry, on a single crystal, for the crystal whose published structure has space group R-3c (Nepomniashchaia et al., Optical Materials Express, 2022).", "The measured quadrupole coupling of its La atoms is 7.1 ± 0.4 MHz, for ¹³⁹La, by nuclear magnetic resonance, on a powder, for the crystal whose published structure has space group R-3c (Spencer Noakes, thesis, 2013).", "The measured isotropic chemical shift of its O atoms is 170.2 ppm, relative to liquid water, for the crystal whose published structure has space group R-3c (quoted by Fernandes et al., RSC Advances, 2018).", "A measured gap includes the effects of vibrations and of spin–orbit coupling, which usually narrow it, and an optical one is lower again by the exciton's binding. Where the gap is indirect, a value that isn't said to be direct or indirect may be the lowest direct gap.", "Measured on LaAlO3 (amorphous): band gap 5.6 eV.", "Measured on LaAlO3 (R-3c): band gap 5.6 eV (single crystal, optical measurement).", "Measured on LaAlO3 (perovskite, R-3c): band gap 5.6 eV.", "Measured on LaAlO3 (perovskite, R-3c): density 6.532 g/cm³ (from unit-cell volume).", "Measured on LaAlO3 (rhombohedral perovskite, R-3c): density 6.51 g/cm³.", "Measured on La2Al2O6 (R-3c): formation enthalpy -3588 kJ/mol, or -3.7185 eV/atom (298 K).", "Measured on LaAlO3 (perovskite, R-3c): formation enthalpy -1801.6 kJ/mol (298 K).", "Measured on La2Al2O6 (R-3c): formation enthalpy -3588 kJ/mol (298 K).", "Measured: volume 11.08 Å³/atom (diffraction)."], "notes_on_the_results": {"notes": ["Through its 12 O, La shares faces with 6 La and 8 Al, and corners with 12 La. Through its 6 O, Al shares faces with 8 La, and corners with 6 Al (Al–O–Al 180°).", "Another structure of this formula, a measured one (COD 1521190) in space group R-3c, lies 3 meV per atom below the crystal, which counts as a tie, and has nearly the same volume.", "The relaxed crystal is itself among the listed phases, one from the Materials Project, and the Materials Project or the COD lists a sample in its space group.", "No moments survive from a start with parallel spins.", "The band gap is indirect, from R to Γ. The least direct gap lies at Γ."]}, "run_times": {"relaxation_and_ground_state": ["r²SCAN single point, 2 runs (5 atoms): 2 s (686 k-points) and 7 s (256 k-points, spin-polarised) on 4 vCPUs.", "r²SCAN relaxation (5 atoms, 256 k-points, 5 steps): 8 s on 4 vCPUs (Intel Xeon).", "r²SCAN single point with band energies, 2 runs (5 atoms, 256 k-points): 3 s (bands at 16 k-points) and 7 s (bands at 72 k-points) on 4 vCPUs.", "Together these used 1.8 vCPU-minutes."]}}